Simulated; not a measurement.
{"formula": "TlSn2Br5", "space_group": "I4/mcm", "property": "Seebeck coefficient against doping and temperature", "of": {"carriers": "electrons"}, "method": {"name": "Boltzmann equation at a constant relaxation time, on r²SCAN's bands with spin–orbit coupling and without rVV10", "program": "The DFT code and BoltzTraP2 26.3.1", "known_error": "In our only tests with gaps over 1 eV in r²SCAN, on three oxides and TiCoSb, whose gaps reach 2.2 eV, it fell short of all 14 measured coefficients, typically by a third."}, "notes": ["BoltzTraP2 interpolated the bands from 193 k-points that symmetry leaves distinct, and misses further points near the edges by about 1 meV.", "Each mass is that of one parabolic band with as many electrons and the same conductivity or Seebeck coefficient.", "While one sign of carrier conducts, the coefficient depends on how the relaxation time changes with energy, and not on its length. The second set of values has scattering in proportion to the density of states, which in doped crystals missed measurements by more, nearly always falling short, and sometimes had the wrong sign.", "Doping only moves the Fermi level in the static crystal's bands, which is crude at 10²¹ per cm³. Phonon drag and polarons are left out, and whether the crystal can be so doped or so heated isn't calculated.", "The remaining notes are on the crystal's structure and ground state.", "Without spin–orbit coupling, the gap in r²SCAN+rVV10 of a halide of Tl or Pb is typically about 10% too narrow."], "caution": "Some of these results are doubtful; see the notes after them.", "values": {"net_doping_per_cm3": [1e+18, 1e+19, 1e+20, 1e+21], "seebeck_coefficient_microvolt_per_K": {"300 K": [-495, -297, -108, -42], "600 K": [-568, -370, -180, -72], "900 K": [-627, -429, -238, -98]}, "seebeck_coefficient_with_scattering_by_density_of_states_microvolt_per_K": {"300 K": [-472, -276, -89, -7], "600 K": [-531, -332, -135, -3], "900 K": [-570, -371, -174, -24]}, "seebeck_coefficient_by_axis_microvolt_per_K": {"a": {"300 K": [-495, -297, -108, -41], "600 K": [-567, -370, -179, -70], "900 K": [-625, -428, -236, -96]}, "c": {"300 K": [-417, -222, -146, -102], "600 K": [-824, -631, -456, -143], "900 K": [-836, -638, -431, -170]}}, "conductivity_over_relaxation_time_1e18_per_ohm_m_s": {"300 K": [0.059, 0.59, 5.5, 31], "600 K": [0.051, 0.51, 4.7, 29], "900 K": [0.042, 0.42, 4.0, 27]}, "conductivity_over_relaxation_time_by_axis_1e18_per_ohm_m_s": {"a": {"300 K": [0.089, 0.88, 8.2, 46], "600 K": [0.076, 0.76, 7.1, 43], "900 K": [0.063, 0.63, 5.9, 40]}, "c": {"300 K": [0.00018, 0.0016, 0.0064, 2.1], "600 K": [0.0003, 0.003, 0.039, 2.0], "900 K": [0.00078, 0.0079, 0.092, 1.9]}}, "fermi_level_above_the_conduction_band_bottom_eV": {"300 K": [-0.09, -0.03, 0.06, 0.29], "600 K": [-0.23, -0.11, 0.03, 0.27], "900 K": [-0.4, -0.22, -0.02, 0.25]}, "conductivity_mass_in_electron_masses": {"300 K": [0.47, 0.48, 0.51, 0.91], "600 K": [0.55, 0.56, 0.6, 0.96], "900 K": [0.66, 0.67, 0.71, 1.0]}, "seebeck_mass_in_electron_masses": {"300 K": [1.0, 1.0, 0.85, 1.4], "600 K": [0.89, 0.89, 0.86, 1.2], "900 K": [0.94, 0.94, 0.95, 1.2]}, "highest_power_factor_over_relaxation_time_1e10_W_per_m_K2_s": {"300 K": 7.5, "600 K": 16, "900 K": 28}, "doping_at_that_power_factor_per_cm3": {"300 K": 4e+19, "600 K": 8e+20, "900 K": 5e+20}, "seebeck_coefficient_at_that_power_factor_microvolt_per_K": {"300 K": -171, "600 K": -79, "900 K": -129}, "with_a_coefficient_of_at_least_100_microvolt_per_K": {"highest_power_factor_over_relaxation_time_1e10_W_per_m_K2_s": {"600 K": 15}, "doping_at_that_power_factor_per_cm3": {"600 K": 1e+20}, "seebeck_coefficient_at_that_power_factor_microvolt_per_K": {"600 K": -160}}, "gap_of_these_bands_eV": 2.47}, "structure": {"cell": {"a": 8.291, "c": 14.249}, "sites": [["Tl", "4a", 0, 0, 0.25], ["Sn", "8h", 0.1749, 0.6749, 0], ["Br", "4c", 0, 0, 0], ["Br", "16l", 0.1604, 0.6604, 0.3606]], "relaxed_in": "r²SCAN+rVV10", "starting_structure": "a calculated one from the Materials Project"}, "ground_state": {"method": "r²SCAN+rVV10", "program": "dft", "energy_above_hull_meV_per_atom": 0, "magnetic_order": "none"}, "notes_on_the_results": {"notes": ["The bands have a gap of 2.47 eV, against a gap of 2.53 eV without spin–orbit coupling.", "Within 0.3 eV of their bottom, the conduction bands have minima at the zone-boundary point k = (0, 0, 1) (one valley). Here k is in the reciprocal axes of the conventional cell. Valleys with a barrier of under 15 meV between them count as one.", "The values without an axis are for grains of all orientations side by side. It can conduct under 5% as well along c as it does at best, so the coefficient there is of little use.", "The highest power factor is sought among the dopings of 10¹⁷ to 10²¹ per cm³ that give the coefficient the carriers' own sign, and leave the Fermi level within 0.5 eV of the gap. At 600 K its coefficient is under 100 μV/K in size, so the carriers' own conduction of heat would leave a poor thermoelectric."]}, "run_times": {"this_property": ["r²SCAN single point, 2 runs (16 atoms): 7 s (3×3×3 k-mesh) and 11 s (75 k-points) on 4 vCPUs (AMD EPYC).", "r²SCAN single point with band energies (16 atoms, 3×3×3 k-mesh, bands at 38 k-points): 9 s on 16 vCPUs (AMD EPYC).", "r²SCAN single point with band energies (16 atoms, 3×3×3 k-mesh, bands at 20 k-points): 12 s on 4 vCPUs (AMD EPYC).", "r²SCAN+SOC single point with band energies, 3 runs (16 atoms, 3×3×3 k-mesh): from 15 s (bands at 12 k-points) to 82 s (bands at 130 k-points) on 16 vCPUs (AMD EPYC), summing to 2.5 min.", "BoltzTraP2, band interpolation and Boltzmann transport (16 atoms, 15 bands, 193 irreducible k-points): 6 s on 4 vCPUs (AMD EPYC).", "BoltzTraP2, band interpolation and search for valleys (16 atoms, 15 bands, 193 irreducible k-points): 3 s on 4 vCPUs (AMD EPYC).", "Together these used 44 vCPU-minutes."]}}